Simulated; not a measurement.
{"formula": "Ba2CaBiO6", "space_group": "R-3", "property": "Bader charges", "method": {"name": "r²SCAN, with Bader's analysis of the density", "program": "our DFT code", "known_error": "In our tests on over 100 crystals, our DFT code's and VASP's mean charges of an element differed by 0.01 e in the median, and by about 0.3 e at most, in perchlorates, where our DFT code's match a calculation with all the electrons."}, "notes": ["A Bader charge is not an oxidation state: in a salt it's usually smaller, and in an alloy it also counts how the atoms share the space.", "Our own script averages the atoms' charges, and gives any maximum of the density on a bond between two like atoms of a non-metal or metalloid to those atoms.", "Electrons between the atoms, as in an electride, count as an atom's unless the density has a maximum there.", "The values leave out spin–orbit coupling.", "The remaining notes are on the crystal's structure and ground state.", "r²SCAN can give a metal moments that are too large, or that the real one lacks, and can choose the wrong order."], "caution": "The crystal's structure or ground state is in some doubt; see the notes after the results.", "structure": {"cell": {"a": 6.154, "c": 14.79}, "sites": [["Ba", "6c", 0, 0, 0.2508], ["Ca", "3a", 0, 0, 0], ["Bi", "3b", 0, 0, 0.5], ["O", "18f", 0.017, 0.4559, 0.2472]], "relaxed_in": "r²SCAN", "starting_structure": "a calculated one from the Open Quantum Materials Database"}, "values": {"mean_charges_e": {"Ba": 1.6, "Ca": 1.57, "Bi": 2.6, "O": -1.23}, "mean_basin_volumes_Å3": {"Ba": 24.0, "Ca": 11.0, "Bi": 12.0, "O": 15.1}}, "ground_state": {"method": "r²SCAN", "program": "our DFT code", "energy_above_hull_meV_per_atom": 69, "magnetic_order": "ferromagnetic", "kind_of_order_is_decided_in_this_method": false}, "notes_on_the_results": {"notes": ["The remaining notes are on the crystal's structure and ground state.", "The magnetic order is undecided, since the lowest states are too close to rank with confidence.", "The crystal's carriers and moments are those of holes in its anions' p bands. A functional without exact exchange spreads such holes too far, and so can a hybrid on the same symmetric structure. A real crystal would probably trap them, on single anions or in bonds between two, and not be a magnetic metal."]}, "run_times": {"this_property": ["Our DFT code, r²SCAN single point with Bader charges (10 atoms, 8×8×8 k-mesh, spin-polarised): 17 s on 16 vCPUs (AMD EPYC)."]}}